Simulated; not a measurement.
{"formula": "KAgPaSe3", "space_group": "Cmcm", "property": "refractive index and optical absorption", "method": {"name": "r²SCAN+rVV10 by independent particles, moved to HSE06's gap, without excitons, local fields, phonons or spin–orbit coupling", "program": "dft", "known_error": "We have no test on magnets, and in our tests on 54 other crystals with direct gaps over 1.2 eV, it missed the refractive index measured below the gap by 3% on average."}, "notes": ["Spin–orbit coupling, which is left out, splits a partly filled f shell, and may change the gap and this spectrum markedly.", "The onsets share the error of HSE06's gap. We have no test on such magnets, and in our tests on four magnetic dioxides of actinides HSE06 missed the measured gap by 0.3 eV on average.", "The remaining notes are on the crystal's structure and ground state.", "Few compounds of Pa have been made, so a missing competing phase is likelier than usual.", "A partly filled 5f shell has several states in r²SCAN, and a calculation can end in one that is up to 0.1 eV per atom above the lowest, with another gap and another ranking of the magnetic orders.", "r²SCAN puts the filled 5f levels of protactinium too high and the empty ones too low, so the real gap may be much wider than r²SCAN's.", "With spin–orbit coupling a gap in r²SCAN+rVV10 is usually too narrow, so it needn't be nearer the real one than the gap without.", "r²SCAN+rVV10 can choose the wrong magnetic order, or give one to a crystal that really has none."], "caution": "Some of these results are doubtful; see the notes after them.", "structure": {"cell": {"a": 4.253, "b": 14.269, "c": 10.902}, "sites": [["K", "4c", 0, 0.2525, 0.25], ["Ag", "4c", 0, 0.5398, 0.25], ["Pa", "4a", 0, 0, 0], ["Se", "4c", 0, 0.9284, 0.25], ["Se", "8f", 0, 0.3669, 0.5455]], "relaxed_in": "r²SCAN+rVV10", "starting_structure": "a calculated one from the Open Quantum Materials Database"}, "values": {"refractive_index_at_long_wavelengths": 2.33, "electronic_permittivity": 5.43, "refractive_index_at_589_nm": 2.45, "refractive_index_at_589_nm_by_polarisation": {"along a": 2.52, "along b": 2.3, "along c": 2.52}, "birefringence_at_long_wavelengths": 0.177, "birefringence_at_589_nm": 0.227, "abbe_number": null, "onset_of_direct_absorption_at_1_per_μm_eV": 2.54, "onset_above_band_gap_eV": 0.13, "onset_of_direct_absorption_at_10_per_μm_eV": 4.12, "direct_absorption_at_589_nm_per_μm": 0, "efficiency_of_an_ideal_solar_cell_0.5_μm_thick_by_direct_absorption_percent": 9.9}, "ground_state": {"method": "r²SCAN+rVV10", "program": "dft", "energy_above_hull_meV_per_atom": 0, "magnetic_order": "antiferromagnetic"}, "notes_on_the_results": {"notes": ["Every transition is moved up by 1.60 eV, which makes the least direct gap 2.43 eV, as in HSE06. The band gap in HSE06 is 2.40 eV, and without phonons nothing is absorbed between the two.", "The transition across r²SCAN+rVV10's least direct gap is forbidden or nearly so: its Kane energy 2|p|²/m is under 0.01 eV. The first transition at that point whose mean Kane energy is 1 eV or more lies 2.57 eV higher.", "Some polarisation reaches 1 per μm at 2.45 eV, and at 2.91 eV all of them do, a spread of 0.47 eV. By axis, it is first reached at 2.57 eV along a, 2.91 eV along b and 2.45 eV along c. In between, the strongest absorption falls back to 1.1 per μm, at 2.78 eV.", "Up to 9 eV, the mean ε₂, smoothed by 0.1 eV, has peaks of 0.42 at 2.9 eV and 7.9 at 5.4 eV.", "The mean index rises by 0.1451 from 656 to 486 nm, for an Abbe number of 10.0, which doesn't count, since the crystal absorbs at or near those wavelengths.", "Sunlight (AM1.5G) offers 7.4 mA/cm² above the band gap of 2.40 eV, of which a film 500 nm thick on a mirror, with no reflection at its front, absorbs 5.2. With only the radiative loss of a perfect absorber with that gap, a film's efficiency would be 9.9%. That is as uncertain as the absorption near the edge.", "The shift exceeds the gap that it corrects, so the strength of the absorption near the edge is uncertain. Where that absorption is strong, the index is uncertain too, even at long wavelengths. In a magnet one shift for all transitions is crude, and those within an ion's own shell, which colour many such crystals, are missing. With Pa, spin–orbit coupling could lower the edge by anything from almost nothing to about 1.2 eV, and no value from this spectrum is corrected for that. If p, d or f levels of Pa form a band edge, spin–orbit coupling mixes them, which can brighten a weak or forbidden transition, though not one that parity forbids, and can shrink the spread between polarisations. r²SCAN+rVV10 misplaces the f levels of Pa, so the transitions from or to them are unreliable.", "The remaining notes are on the crystal's structure and ground state.", "The ground state's moments on protactinium are the spins alone, without the orbital moments that spin–orbit coupling brings. The real moments on protactinium, and their order, may be quite different, or they may vanish.", "The ground state's band edges weren't searched for again with spin–orbit coupling, so its gap with that may be too wide."]}, "run_times": {"this_property": ["HSE06 single point with band energies, 2 runs (24 atoms, 12 k-points, bands at 8 k-points, spin-polarised): 12 to 14 min each on 32 vCPUs (Intel Xeon).", "PBEsol+U single point, 2 runs (24 atoms, 4 k-points, spin-polarised): 22 s to 6.2 min each on 4 vCPUs (Intel Xeon).", "PBEsol+U search for the lowest filling of the orbitals (24 atoms, 4 k-points, spin-polarised, light settings): 5.0 min on 4 vCPUs (Intel Xeon).", "r²SCAN+rVV10 single point with independent-particle optics, 2 runs (24 atoms, 60 k-points, spin-polarised): 3.3 min (1 k-point for the optics, 85 empty bands) and 2.4 h (166 empty bands, k·p interpolation between the k-points) on 16 vCPUs (Intel Xeon).", "Together these used 54 vCPU-hours."]}}